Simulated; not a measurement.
{"formula": "Cs4PbBr6", "space_group": "R-3c", "property": "an insulator's quasiparticle gap, as photoemission measures it", "method": {"name": "G₀W₀, starting from the crystal as relaxed in r²SCAN+rVV10", "program": "dft", "settings": {"start": "HSE06"}, "as_run": ["G₀W₀ from HSE06, by the DFT code, on the structure that r²SCAN+rVV10 relaxed in the DFT code, with the screening's full dependence on frequency and without spin–orbit coupling or phonons."], "by_quantity": ["band gap, least direct gap: G₀W₀ from HSE06"], "in_general": "One step of many-body perturbation theory corrects a starting functional's band edges for screened exchange and correlation. Excitons, phonons and spin–orbit coupling, which usually lower absorption edges, are left out. Started from r²SCAN it averaged 0.1 eV above 24 simple solids' measured gaps, and started from HSE06 0.3, scattering by 0.2. From r²SCAN, shallow filled d levels left gaps too narrow, by 1.4 eV in CuCl and 0.5 in ZnO, probably partly because our basis is incomplete. The DFT code calculates the quasiparticle levels. Our own scripts extrapolate them in plane waves and k-points, interpolate the corrections onto the crystal's denser bands, and for heavy atoms may estimate spin–orbit coupling from its effect in r²SCAN."}, "notes": ["G₀W₀ from HSE06, by the DFT code, on the structure that r²SCAN+rVV10 relaxed in the DFT code, with the screening's full dependence on frequency and without spin–orbit coupling or phonons."], "structure": {"cell": {"a": 13.597, "c": 17.244}, "sites": [["Cs", "6a", 0, 0, 0.25], ["Cs", "18e", 0.3769, 0, 0.25], ["Pb", "6b", 0, 0, 0], ["Br", "36f", 0.0297, 0.1948, 0.398]], "relaxed_in": "r²SCAN+rVV10", "starting_structure": "a measured one from the Crystallography Open Database"}, "values": {"band_gap_by_G₀W₀_from_HSE06_in_eV": 6.37, "least_direct_gap_by_G₀W₀_from_HSE06_in_eV": 6.38, "excess_of_the_least_direct_gap_over_the_band_gap_by_G₀W₀_from_HSE06_in_eV": 0.01}, "notes_on_the_results": {"notes": ["Band gap by G₀W₀: 6.37 eV, indirect, from the zone-boundary point k = (0, 0, 1.5) to Γ. The least direct gap is 6.38 eV, at Γ. Other k-points, in another valley or along a flat band, lie so near an edge in energy that whether the gap is direct is too close to tell. Taken at face value, the valence band is 0.01 eV lower at Γ than at the zone-boundary point k = (0, 0, 1.5). In r²SCAN+rVV10 the valence-band top is at Γ, where G₀W₀'s band is too near its own top to tell which is higher. Here k is in the reciprocal axes of the conventional cell.", "In HSE06, G₀W₀'s two edge states lie 4.72 eV apart. With bare exact exchange in place of HSE06's exchange and correlation they would lie 10.3 eV apart, so screening takes back 3.9 eV. The quasiparticles' weights Z are 0.82 at the top and 0.85 at the bottom.", "Convergence: 8 k-points, with the screening and the empty bands cut off at 100 eV, give an unconverged 6.05 eV. Extrapolating the mesh, from 2 and 8 points, changes that by +0.01 eV. Extrapolating the basis, by runs with harder PAW files and cutoffs of up to 260 eV on a coarser mesh, from r²SCAN, and by a remainder that is fitted to higher cutoffs in small cells, changes it by +0.31 eV. The numerical error is about ±0.07 eV, mostly from the basis.", "Spin–orbit coupling narrows r²SCAN's gap by 0.77 eV."], "on_the_method": {"caveats": ["The numerical error is about ±0.07 eV, mostly from the basis."], "uncertainty_of_the_calculation": {"band gap": "0.07 eV"}}}, "run_times": {"this_calculation": ["G₀W₀@HSE06 quasiparticle energies with their ground state (22 atoms, 2 k-points, 2,182 bands, 100 eV screening cutoff): 65 s on 16 vCPUs (AMD EPYC).", "G₀W₀@HSE06 quasiparticle energies with their ground state (22 atoms, 2×2×2 k-mesh, 2,182 bands, 100 eV screening cutoff): 1.9 min on 60 vCPUs (AMD EPYC).", "G₀W₀@r²SCAN quasiparticle energies with their ground state (22 atoms, 1 k-point, 2,182 bands, 100 eV screening cutoff): 91 s on 4 vCPUs (Intel Xeon).", "G₀W₀@r²SCAN quasiparticle energies with their ground state (22 atoms, 1 k-point, 2,408 bands, 105 eV screening cutoff): 45 s on 16 vCPUs (AMD EPYC).", "G₀W₀@r²SCAN quasiparticle energies with their ground state, 2 runs (22 atoms, 1 k-point): 88 s (4,589 bands, 165 eV screening cutoff) and 3.8 min (8,921 bands, 260 eV screening cutoff) on 60 vCPUs (AMD EPYC).", "r²SCAN single point (22 atoms, 3×3×3 k-mesh): 33 s on 4 vCPUs (Intel Xeon).", "r²SCAN single point (22 atoms, 54 k-points): 18 s on 16 vCPUs (Intel Xeon).", "r²SCAN single point with band energies, 2 runs (22 atoms, 3×3×3 k-mesh): 6 s (bands at 6 k-points) and 12 s (bands at 24 k-points) on 16 vCPUs (AMD EPYC).", "r²SCAN single point with band energies (22 atoms, 3×3×3 k-mesh, bands at 2 k-points): 21 s on 4 vCPUs (Intel Xeon).", "r²SCAN+SOC single point with band energies (22 atoms, 3×3×3 k-mesh, with a search for the band edges over many further k-points): 23 s on 16 vCPUs (AMD EPYC).", "Together these used 8.1 vCPU-hours."]}}